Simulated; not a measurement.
{"formula": "Sr3In4Pb", "space_group": "Cmcm", "property": "Seebeck coefficient against doping and temperature", "of": {"carriers": "electrons"}, "method": {"name": "Boltzmann equation at a constant relaxation time, on HSE06's bands with spin–orbit coupling, as our own script fitted them to its levels and r²SCAN's", "program": "The DFT code and BoltzTraP2 26.3.1", "known_error": "In our tests on five undoped semimetals at 300 K, it had the wrong sign in two, and missed the measured coefficients by 8 to 79 μV/K, while it gave another, Fe₂VAl, a false gap of about 1 eV. In later tests with the DFT code on ScAs and WSi₂, whose bands overlap by over 1 eV, it had the right signs, and missed their small coefficients by up to 7 μV/K. Our only test on a doped crystal whose bands overlap by over 0.1 eV in r²SCAN was Cu₃SbSe₄, which is really a semiconductor, and there it missed measured coefficients by up to 370 μV/K. Our checks add no k-points between the lines that a note describes, so a value can occasionally be off by several times what they show, above all where many bands cross near an edge, as in a supercell."}, "notes": ["Each mass is that of one parabolic band with as many electrons and the same conductivity or Seebeck coefficient. Those are of the electrons alone, and count the undoped crystal's own among them.", "The values without an axis are for grains of all orientations side by side.", "While one sign of carrier conducts, the coefficient depends on how the relaxation time changes with energy, and not on its length. The second set of values has scattering in proportion to the density of states, which in doped crystals missed measurements by more, nearly always falling short, and sometimes had the wrong sign. Among undoped semimetals it had the measured sign in CoSi, NbP, NbAs, TaAs and ScAs, but on r²SCAN's bands not in Fe₂VAl.", "Doping only moves the Fermi level in the static crystal's bands, which is crude at 10²¹ per cm³. Phonon drag and polarons are left out, and whether the crystal can be so doped or so heated isn't calculated."], "caution": "Some of these results are doubtful; see the notes after them.", "structure": {"cell": {"a": 5.126, "b": 11.876, "c": 16.624}, "sites": [["Sr", "4c", 0, 0.1365, 0.25], ["Sr", "8f", 0, 0.4071, 0.1079], ["In", "8f", 0, 0.115, 0.0347], ["In", "8f", 0, 0.2941, 0.5968], ["Pb", "4c", 0, 0.8438, 0.25]], "relaxed_in": "r²SCAN", "starting_structure": "a calculated one from the Materials Project"}, "values": {"net_doping_per_cm3": [1e+18, 1e+19, 1e+20, 1e+21], "seebeck_coefficient_microvolt_per_K": {"300 K": [3, 3, 2, -11], "600 K": [2, 2, 0, -18], "900 K": [3, 2, 0, -20]}, "seebeck_coefficient_with_scattering_by_density_of_states_microvolt_per_K": {"300 K": [25, 26, 29, 29], "600 K": [34, 34, 38, 50], "900 K": [33, 34, 37, 54]}, "seebeck_coefficient_by_axis_microvolt_per_K": {"a": {"300 K": [10, 10, 11, -2], "600 K": [14, 14, 13, -4], "900 K": [15, 14, 13, -4]}, "b": {"300 K": [3, 3, 2, -9], "600 K": [2, 2, 0, -16], "900 K": [-1, -1, -3, -18]}, "c": {"300 K": [-21, -21, -23, -29], "600 K": [-32, -32, -37, -47], "900 K": [-26, -26, -32, -55]}}, "conductivity_over_relaxation_time_1e18_per_ohm_m_s": {"300 K": [67, 67, 66, 71], "600 K": [69, 69, 68, 73], "900 K": [72, 72, 72, 75]}, "conductivity_over_relaxation_time_by_axis_1e18_per_ohm_m_s": {"a": {"300 K": [110, 110, 110, 95], "600 K": [110, 110, 110, 100], "900 K": [110, 110, 110, 110]}, "b": {"300 K": [58, 58, 57, 60], "600 K": [59, 59, 59, 62], "900 K": [61, 61, 61, 64]}, "c": {"300 K": [35, 35, 37, 57], "600 K": [36, 37, 38, 56], "900 K": [40, 41, 41, 55]}}, "undoped_seebeck_coefficient_microvolt_per_K": {"300 K": 3, "600 K": 2, "900 K": 3}, "undoped_seebeck_coefficient_with_scattering_by_density_of_states_microvolt_per_K": {"300 K": 25, "600 K": 33, "900 K": 33}, "undoped_seebeck_coefficient_by_axis_microvolt_per_K": {"a": {"300 K": 10, "600 K": 14, "900 K": 15}, "b": {"300 K": 3, "600 K": 2, "900 K": -1}, "c": {"300 K": -21, "600 K": -32, "900 K": -25}}, "undoped_conductivity_over_relaxation_time_1e18_per_ohm_m_s": {"300 K": 67, "600 K": 69, "900 K": 72}, "undoped_conductivity_over_relaxation_time_by_axis_1e18_per_ohm_m_s": {"a": {"300 K": 110, "600 K": 110, "900 K": 110}, "b": {"300 K": 58, "600 K": 59, "900 K": 61}, "c": {"300 K": 35, "600 K": 36, "900 K": 40}}, "undoped_carriers_of_each_sign_per_cm3": {"300 K": 3.2e+20, "600 K": 3.7e+20, "900 K": 4.6e+20}, "fermi_level_above_the_conduction_band_bottom_eV": {"300 K": [0.37, 0.37, 0.39, 0.51], "600 K": [0.36, 0.36, 0.38, 0.49], "900 K": [0.34, 0.34, 0.36, 0.47]}, "conductivity_mass_in_electron_masses": {"300 K": [0.36, 0.37, 0.38, 0.55], "600 K": [0.42, 0.42, 0.43, 0.6], "900 K": [0.5, 0.51, 0.52, 0.67]}, "seebeck_mass_in_electron_masses": {"300 K": [0.8, 0.8, 0.85, 1.2], "600 K": [0.88, 0.88, 0.92, 1.2], "900 K": [0.97, 0.98, 1.0, 1.2]}, "highest_power_factor_over_relaxation_time_1e10_W_per_m_K2_s": {"300 K": 0.86, "600 K": 2.5, "900 K": 3.1}, "doping_at_that_power_factor_per_cm3": {"300 K": 1e+21, "600 K": 1e+21, "900 K": 1e+21}, "seebeck_coefficient_at_that_power_factor_microvolt_per_K": {"300 K": -11, "600 K": -18, "900 K": -20}, "overlap_of_these_bands_eV": 0.71}, "ground_state": {"method": "r²SCAN", "program": "dft", "energy_above_hull_meV_per_atom": 14, "magnetic_order": "none"}, "notes_on_the_results": {"notes": ["The bands are r²SCAN's, corrected by a fit to HSE06's own levels at 48 k-points. Near the edges the fit misses a point that is left out of it by about 14 meV, on average.", "The bands have an overlap of 0.71 eV. A narrow gap or an overlap can change much with the method, and these results with it. HSE06 was made self-consistent on a thin k-mesh, which can widen a narrow gap by about 0.05 eV.", "The sums count the calculated bands' states within 1.2 eV of the band edges, with BoltzTraP2's limit on the Fermi function's argument (fd._FD_XMAX) set to 60. For the second set, our script finds the mean squared velocity at each energy in bins of 0.005 meV, on up to eight randomly shifted k-meshes.", "BoltzTraP2 interpolated the bands from 1,878 k-points that symmetry leaves distinct, and misses further points near the edges by about 4 meV. The crystal's lattice planes lie up to 16.6 Å apart, so each k-point near a band edge was put on a line of 16 across the zone, at right angles to those planes. As a check, the sums were repeated with lines of half as many, and with a Fourier series that is smoother from one line to the next, and on a coarser mesh of the interpolated bands, each time with other random shifts. That changes the given tables of Seebeck coefficients and conductivities by 5% or less, with a coefficient's size taken as at least 86 μV/K and at most 500.", "If the real crystal has a gap, even HSE06 may leave it too narrow or closed, since the structure was relaxed without one, which can move the bonds that set it.", "The undoped crystal's own electrons and holes change the coefficient by 10 μV/K or more up to 10²¹ per cm³ at 300 K, up to 10²¹ at 600 K and up to 10²¹ at 900 K, and the second set's often at heavier doping and lower temperature too. Those values, of which some even have their sign reversed, hang on the overlap, and on giving electrons and holes the same relaxation time.", "The undoped values hang on the overlap, and the coefficient above all on the assumption that electrons and holes have the same relaxation time.", "The highest power factor is sought among the dopings of 10¹⁷ to 10²¹ per cm³ that give the coefficient the carriers' own sign, and leave the Fermi level within 0.5 eV of the overlap. At 300, 600 and 900 K it is still rising at one of those limits. At 300, 600 and 900 K its coefficient is under 100 μV/K in size, so the carriers' own conduction of heat would leave a poor thermoelectric."]}, "run_times": {"this_property": ["r²SCAN+SOC single point with band energies, 14 runs (16 atoms, 120 k-points): from 22 s (bands at 6 k-points) to 7.4 min (bands at 73 k-points) on 16 vCPUs, summing to 30 min.", "Gaussian-process model of a hybrid's correction to the bands, 4 runs: 2 to 3 s each on 4 vCPUs (Intel Xeon), summing to 11 s.", "HSE06+SOC single point with band energies, 7 runs (16 atoms, 12 k-points, bands at 6 k-points, light settings): 96 s to 3.6 min each on 32 vCPUs (Intel Xeon), summing to 19 min.", "r²SCAN+SOC single point with band energies, 17 runs (16 atoms, 120 k-points): from 1.7 min to 8.6 min (both of those: bands at 72 k-points) on 16 vCPUs (Intel Xeon), summing to 82 min.", "BoltzTraP2, band interpolation and Boltzmann transport, 4 runs (16 atoms, 18 bands): from 43 s (1,256 irreducible k-points) to 98 s (1,878 irreducible k-points) on 4 vCPUs, summing to 4.6 min.", "Together these used 40 vCPU-hours."]}}